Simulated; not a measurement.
{"formula": "La3Rh2Ga9", "space_group": "Immm", "property": "plasma frequency and Fermi velocity", "method": {"name": "r²SCAN", "program": "The DFT code and BoltzTraP2 26.3.1", "known_error": "In our tests on 28 metals, its plasma frequencies missed the measured ones by 13% in the median and were mostly too high, most of all in the magnets Fe and FeSn, at 1.7 and 2.6 times the measured."}, "notes": ["BoltzTraP2 interpolated the bands from 901 irreducible k-points. The sums over the Fermi surface are at 300 K, without spin–orbit coupling. The plasma frequency is Drude's, unscreened. All electrons are taken to have one mean free path λ, which isn't calculated. Correlations that make electrons heavier are left out."], "structure": {"cell": {"a": 4.358, "b": 9.598, "c": 12.875}, "sites": [["La", "2a", 0, 0, 0], ["La", "4i", 0, 0, 0.3013], ["Rh", "4h", 0, 0.1835, 0.5], ["Ga", "2d", 0.5, 0, 0.5], ["Ga", "8l", 0, 0.2802, 0.1309], ["Ga", "8l", 0, 0.3594, 0.3452]], "relaxed_in": "r²SCAN", "starting_structure": "a calculated one from the Alexandria database"}, "values": {"plasma_frequency_eV": 2.67, "rms_fermi_velocity_1e5_m_per_s": 3.9, "resistivity_times_mean_free_path_1e-16_ohm_m2": 30.3, "lowest_plasma_frequency_eV": 2.54, "highest_plasma_frequency_eV": 2.9, "resistivity_times_mean_free_path_along_best_axis_1e-16_ohm_m2": 26.7, "resistivity_times_mean_free_path_along_worst_axis_1e-16_ohm_m2": 32.7}, "ground_state": {"method": "r²SCAN", "program": "dft", "energy_above_hull_meV_per_atom": 63, "magnetic_order": "none"}, "notes_on_the_results": {"notes": ["The plasma frequency is 2.90 eV along a, 2.56 along c and 2.54 along b, with a root mean square of 2.67. On their own k-mesh, these sums have 0.35 states per eV and atom at the Fermi level.", "The resistivity times λ is 26.7 × 10⁻¹⁶ Ω m² along a, 32.1 along c and 32.7 along b, with a harmonic mean of 30.3."]}, "run_times": {"this_property": ["r²SCAN single point with band energies, 7 runs (14 atoms, 160 k-points): from 10 s (bands at 54 k-points) to 57 s (bands at 901 k-points) on 16 vCPUs, summing to 3.6 min.", "BoltzTraP2, band interpolation and Boltzmann transport, 4 runs (14 atoms, 5 bands): from 3 s (54 irreducible k-points) to 6 s (901 irreducible k-points) on 4 vCPUs (AMD EPYC), summing to 15 s.", "Together these used 58 vCPU-minutes."]}}